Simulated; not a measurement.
{"formula": "Co14NiPt", "space_group": "Amm2", "property": "magnetocrystalline anisotropy and orbital moments", "method": {"name": "r²SCAN with spin–orbit coupling, in the projected form, by second variation, summed by tetrahedra, without the spins' canting", "program": "dft", "known_error": "On 20 ferromagnetic metals in our tests, given their measured structures and orders, it had the measured easy direction for 16 and the anisotropy constant within a factor of two for 10, but another order can reverse its sign. r²SCAN has no unique form for spins that can tilt. On 60 random magnets with small cells, in the DFT code but with smearing, older PAW data and coarser k-meshes, the spin–orbit part in its multicollinear form, which we trust less, differed from the projected form's by a median of 21%, and had the other sign for 6."}, "notes": ["The anisotropy field is 2K/M, the magnetic hardness is √(K/μ₀M²), and the bound on the energy product is for a coercivity as large as that field.", "With so heavy an element, second variation can be a third off a self-consistent result.", "The anisotropy is for 0 K, and includes the dipolar energy. We haven't tested the orbital moments against measurements.", "An element's sites are numbered as they come in the structure.", "The remaining notes are on the crystal's structure and ground state.", "r²SCAN puts the magnetic metals Cr, Fe and Co too low in energy beside many of their compounds, so one that has been made can seem unstable, most of all where that element is among its competing phases.", "r²SCAN can give a metal moments that are too large, or that the real one lacks, and can choose the wrong order."], "values": {"anisotropy_constant_MJ_per_m3": 1.32, "anisotropy_energy_meV_per_magnetic_atom": 0.097, "easy_axis": "a", "hard_axis": "b", "direction_is_clear_of_the_k_point_error": true, "anisotropy_field_T": 1.9, "magnetic_hardness_parameter": 0.74, "bound_on_the_energy_product_kJ_per_m3": 609, "spin_magnetisation_T": 1.75, "orbital_moments_μB": {"spins along a": {"Co1": 0.098, "Co2": 0.087, "Co3": 0.088, "Co4": 0.086, "Co5": 0.087, "Co6": 0.091, "Co7": 0.086, "Ni": 0.029, "Pt": 0.09}, "spins along c": {"Co1": 0.084, "Co2": 0.085, "Co3": 0.083, "Co4": 0.084, "Co5": 0.08, "Co6": 0.088, "Co7": 0.084, "Ni": 0.029, "Pt": 0.093}}}, "structure": {"cell": {"a": 8.101, "b": 4.985, "c": 8.716}, "sites": [["Co", "2a", 0, 0, 0.0021], ["Co", "2a", 0, 0, 0.5], ["Co", "4c", 0.2427, 0, 0.6673], ["Co", "4c", 0.2498, 0, 0.1661], ["Co", "4d", 0, 0.2485, 0.2496], ["Co", "4e", 0.5, 0.2485, 0.7512], ["Co", "8f", 0.2443, 0.2455, 0.9139], ["Ni", "2b", 0.5, 0, 0.9997], ["Pt", "2b", 0.5, 0, 0.5003]], "relaxed_in": "r²SCAN", "starting_structure": "a calculated one from the Alexandria database"}, "ground_state": {"method": "r²SCAN", "program": "dft", "energy_above_hull_meV_per_atom": 37, "magnetic_order": "ferromagnetic"}, "notes_on_the_results": {"notes": ["Spin–orbit coupling is added to the collinear state by second variation. In r²SCAN the spin moments within atomic spheres are Co1 1.93, Co2 1.93, Co3 1.95, Co4 1.96, Co5 1.92, Co6 1.94, Co7 1.97, Ni 0.79, Pt 0.41 μB. The magnetic atoms are taken to be those of Co1, Co2, Co3, Co4, Co5, Co6, Co7 and Ni.", "The easiest direction is a. Spins along c cost 0.097 meV per magnetic atom more, and along b, the hardest, 0.124. The barrier between the first two is K = 1.32 MJ/m³, to within about 0.17 from the k-points and how they are summed.", "In meV per magnetic atom, the energy along c less that along a is made of +0.072 from spin–orbit coupling in second variation with smearing, +0.025 from removing the smearing and +0.000 from the dipolar fields between the atoms (without a sample's shape). Half the change in each element's spin–orbit energy is Co +0.029, Ni +0.006, Pt +0.040. That splits what two elements cause together equally between them, and would add up to the first part if second order were exact.", "Orbital moments are means over a site's atoms, projected on orthogonalised (Löwdin) atomic orbitals, in second variation, and positive where parallel to the atom's spin.", "The dipolar part is summed over the spin density of the run without spin–orbit coupling. It leaves out each atom's field on itself, taking an atom to be all the points that lie nearest to it.", "In its projected form, r²SCAN sees the spin density only along the direction that is being tested, so a tilt of the spins away from that direction has no exchange field. Symmetry lets the spins cant when they lie along some of these directions. The projected form leaves out the energy of that canting, which can exceed the whole anisotropy, and reverse its sign.", "The finest k-mesh has 6,912 points. The directions' energies are summed on it by tetrahedra, which have no smearing but converge more slowly with the k-mesh. The density, the spin and orbital moments and the elements' shares have a Gaussian smearing of 0.1 eV. The PAW data and the cutoff, of 627 eV, are the defaults of the DFT code."]}, "run_times": {"this_property": ["r²SCAN single point (16 atoms, 256 k-points, spin-polarised): 2.2 min on 8 vCPUs (Intel Xeon).", "NumPy and SciPy, dipolar sum over the spin density: 9 s on 8 vCPUs (Intel Xeon).", "r²SCAN single point with force-theorem magnetic anisotropy, continued from the converged state, 2 runs (16 atoms, 256 k-points, spin-polarised): 16 min (2,048-point k-mesh for the non-self-consistent bands) and 36 min (6,912-point k-mesh for the non-self-consistent bands) on 8 vCPUs (Intel Xeon).", "Together these used 7.2 vCPU-hours."]}}